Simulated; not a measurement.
{"step": "AlH2(N(CH3)2)* → AlH(N(CH3)2)* + H*", "face": "Al₃Sc(111)", "about": "Part of a network of reactions for the thermal atomic layer deposition of Al3Sc on itself. The slab was cut from the crystal at rev-vdW-DF2's lattice (a = 4.094 Å), and is 7.3 Å thick, with its lowest 50% of atoms held and Al and Sc outermost. In rev-vdW-DF2 it had the lowest surface energy of 9 endings of 5 low-index faces that aren't polar, each in its smallest cell, at chemical potentials midway between those of the film's equilibria with its two neighbouring solids. In rev-vdW-DF2's tests of this slab with Cl, CO and an adatom, a finer k-mesh than the energies' moved an energy of adsorption by up to 0.03 eV (2.3%), a wider cell (where the site was the same) by 0.04 eV (2.8%), and more held layers by 0.11 eV (7.6%), where the percentages are of those energies' mean size.", "method": "Plane-wave PAW DFT in our DFT code. rev-vdW-DF2 made the structures and vibrations, from starts that learned potentials proposed, and r²SCAN+rVV10, optB88-vdW and RPBE are single points on those structures. optB88-vdW is close kin to rev-vdW-DF2, so their agreement shows little, and RPBE has no dispersion, so it binds large fragments too weakly. A star marks what is adsorbed. Each fragment is alone in its cell on a clean face, where a film that grows is crowded and rough. Energies are electronic, with no zero-point energy unless they say so. The slab is Al48Sc16, with its lowest 32 atoms held, in a cell of 1.16 nm² by 25 Å, with a dipole correction. Its k-mesh is 2×2 shifted for structures and 3×3 shifted for energies, which are extrapolated from a Gaussian smearing of 0.2 eV. Each energy had a search for lower electronic states. rev-vdW-DF2's also tested for a magnet, and the other methods have spin only where it found one. Wavenumbers are with the slab held still, so by the reduced mass the stretch of a bond to one of its atoms is too low, by up to about half where that atom is much the lighter. Reactants and products are each at their lowest found, and apart, from runs that aren't among those timed here. Free molecules and solids were relaxed in rev-vdW-DF2 too, in cells and meshes of their own, and each method has one cutoff for them and the slab. Atoms count as bonded within 1.22 times the sum of their covalent radii plus 0.1 Å, and hollows of different stacking aren't told apart.", "search": "The learned potential PET-MAD began 18 scans and 40 guesses with the bonds half made, and refined the lowest, which it also tried at 24 other places. Another learned potential climbed from 32 copies of the lowest tops. DFT tried 4 of the lowest paths, and a lower one may exist. Moves between sites and conformers are taken to be faster than the step. One calculator jumped between all these structures, which is the likely cause of any warning on its trajectory's energy.", "known_errors": ["Against 15 barriers of small molecules on Ru, Rh, Ir and NiAl, derived from measurements (three are those of functionals that match molecular beams, one of them RPBE), the mean absolute error was 0.41 eV (46% of the mean size) in rev-vdW-DF2, 0.50 (55%) in r²SCAN+rVV10, 0.35 (39%) in optB88-vdW and 0.16 (18%) in RPBE. On average rev-vdW-DF2 put the 7 from the gas 0.56 eV (77%) too low, the 5 splittings on the surface 0.29 eV (31%) too low and the 3 recombinations 0.28 eV (22%) too high. In rev-vdW-DF2, 29 differences between them of over 0.2 eV (0.87 on average) were 58% off, and 86% had the right sign. So rev-vdW-DF2 missed our pass mark (0.2 eV and 25%, with differences under 50% off and 85% right in sign). RPBE met it. Trends between faces are barely tested. No measured case had a halogen, a precursor or a large ligand, or was on Mo or a silicide.", "In all 26 whole reactions that were checked against tabulated enthalpies (of metal halides, carbonyls and RuO₄), all four methods put the way from the gaseous precursor to the film too far uphill, by a mean 1.6 to 1.9 eV a molecule (47% to 57% of the mean size). Their spread doesn't show this error, and how it's shared among the steps is unknown.", "A random 162 steps were searched again on PET-MAD alone, about three times as hard and from another seed. In rev-vdW-DF2 its top was over 0.1 eV lower (about 14% of a typical barrier) in 24, and that much higher in 11. Only 10 of the lower ones were converged saddles that lead to the products, and those were at most 0.5 eV lower.", "As a test of the program alone, VASP made r²SCAN+rVV10 single points on the same structures for 1099 steps of smaller fragments without spin. Its barriers differed from our DFT code's by a mean 0.004 eV (0.6% of their mean size), and by at most 0.03."], "outcome": "The top is a saddle that was converged on DFT's forces, with a negative curvature along its mode. DFT relaxations from its two sides gave the structures before and after it. Those could stop at 0.05 eV/Å, so either may be a shelf and no true minimum.", "top_above_the_reactants_eV": {"rev-vdW-DF2": 0.34, "r²SCAN+rVV10": 0.28, "optB88-vdW": 0.38, "RPBE": 0.28, "range": "0.10 eV, 31% of their mean size (0.10 eV without RPBE)"}, "top_above_the_free_molecule_eV": {"rev-vdW-DF2": -1.7, "r²SCAN+rVV10": -1.91, "optB88-vdW": -1.68, "RPBE": -0.82, "range": "1.09 eV, 71% of their mean size (0.23 eV without RPBE)", "signs": "agree"}, "reaction_energy_eV": {"rev-vdW-DF2": -0.14, "r²SCAN+rVV10": -0.22, "optB88-vdW": -0.11, "RPBE": -0.16, "range": "0.11 eV, 70% of their mean size (0.11 eV without RPBE)", "signs": "agree"}, "rates": {"about": "By transition-state theory, at kT/h over the highest in free energy of the top and the two sides, with no tunnelling, diffusion or count of equivalent paths. Where two fragments meet, a constant is per site, and is to be multiplied by both coverages. The adsorbate's atoms vibrate harmonically on a rigid slab, with imaginary modes and those under 50 cm⁻¹ raised to that, which understates the entropy of what is loosely bound.", "°C": [200, 300, 400], "forward": {"rev-vdW-DF2_zero_point_change_to_the_top_eV": -0.1, "rev-vdW-DF2_prefactor_over_the_top_at_300_°C_per_s": "2.2e+13", "log10_rate_constant_per_s": {"rev-vdW-DF2": [10.6, 11.2, 11.6], "r²SCAN+rVV10": [11.3, 11.8, 12.1], "optB88-vdW": [10.2, 10.8, 11.3], "RPBE": [11.3, 11.7, 12.0], "range": [1.1, 1.0, 0.8], "range_without_RPBE": [1.1, 1.0, 0.8]}}, "backward": {"rev-vdW-DF2_zero_point_change_to_the_top_eV": -0.04, "rev-vdW-DF2_prefactor_over_the_top_at_300_°C_per_s": "1.1e+13", "log10_rate_constant_per_s": {"rev-vdW-DF2": [8.2, 9.1, 9.8], "r²SCAN+rVV10": [8.1, 9.0, 9.7], "optB88-vdW": [8.2, 9.1, 9.7], "RPBE": [8.7, 9.5, 10.0], "range": [0.6, 0.5, 0.3], "range_without_RPBE": [0.1, 0.1, 0.1]}}, "from_the_gas": {"about": "Of an ideal gas that is trapped at every collision, and then either leaves or takes this step, on 15 sites a nm².", "collisions_per_site_and_s_at_10_Pa": [9400.0, 8600.0, 7900.0], "log10_chance_per_collision": {"rev-vdW-DF2": [0.0, 0.0, 0.0], "r²SCAN+rVV10": [0.0, 0.0, 0.0], "optB88-vdW": [0.0, 0.0, 0.0], "RPBE": [0.0, 0.0, 0.0], "range": [0.0, 0.0, 0.0], "range_without_RPBE": [0.0, 0.0, 0.0]}}}, "in_rev-vdW-DF2": {"apart": {"AlH2(N(CH3)2)*": "Al to 2 Al and 1 Sc; N to 1 Al; H to 1 Sc", "AlH(N(CH3)2)*": "Al to 2 Al and 1 Sc; N to 1 Sc", "H*": "H to 2 Al and 1 Sc"}, "along_the_path": {"before": {"eV_against_the_top_on_the_structures_mesh": -0.11, "parting_Al1–H11_Å": 1.73, "bonded": "Al to 2 Al and 1 Sc; N to 1 Sc; H to 1 Al"}, "top": {"eV_against_the_top_on_the_structures_mesh": 0.0, "parting_Al1–H11_Å": 2.01, "bonded": "Al to 2 Al and 1 Sc; N to 1 Sc; H to 1 Al"}, "after": {"eV_against_the_top_on_the_structures_mesh": -0.28, "parting_Al1–H11_Å": 2.88, "bonded": "Al to 2 Al and 1 Sc; N to 1 Sc; H to 2 Al and 1 Sc"}}, "at_the_top": {"bonds_to_the_slab_Å": {"Al1–Al(s)": [2.65, 2.72], "Al1–Sc(s)": [2.94], "N6–Sc(s)": [2.33], "H11–Al(s)": [1.75]}, "own_bonds_Å": {"Al1–N6": 1.92, "C2–N6": 1.47, "N6–C7": 1.48, "Al1–H11": 2.01, "Al1–H12": 1.6}, "bader_charge_e": -0.85, "bader_charges_e": {"Al1": 1.52, "C2": 0.3, "N6": -1.39, "C7": 0.29}, "work_function_eV": {"clean": 4.43, "with_it": 4.19}, "d_band_centre_of_the_bonded_atoms_when_clean_eV": 1.95, "largest_move_of_a_slab_atom_Å": 0.27, "wavenumbers_cm-1": "398i 64 87 110 165 167 214 230 254 260 289 400 424 516 549 601 891 1023 1073 1088 1127 1202 1279 1384 1411 1419 1432 1435 1450 1830 2867 2873 2918 2926 2969 2971", "structure_Å": "Al1 0.00 0.00 2.06; C2 2.69 0.04 3.08; H3 2.41 0.20 4.14; H4 2.77 1.03 2.60; H5 3.70 -0.41 3.06; N6 1.72 -0.81 2.38; C7 1.58 -2.07 3.15; H8 2.52 -2.65 3.12; H9 1.33 -1.86 4.21; H10 0.79 -2.70 2.72; H11 -0.24 1.86 1.33; H12 -0.82 0.26 3.40; Sc(s) 1.87 -1.11 0.08; Al(s) -1.06 -1.16 -0.08; Al(s) 0.53 1.43 -0.19"}}, "notes": ["No barrier was sought between the gas and its adsorbed state."], "run_times": ["a search for a fragment's poses with the learned potential PET-MAD (76 atoms): 540 s on 16 vCPUs (AMD EPYC).", "a search for a step's saddles with the learned potential PET-MAD (76 atoms): 562 s on 16 vCPUs (AMD EPYC).", "rev-vdW-DF2 search for a saddle and its ends in our DFT code, with the learned potential PET-MAD choosing the steps (76 atoms): 415 s on 16 vCPUs (AMD EPYC).", "rev-vdW-DF2 relaxation of a slab in our DFT code (64 atoms): 17 s on 16 vCPUs (AMD EPYC).", "rev-vdW-DF2 single point on a slab in our DFT code, with a search for lower electronic states, 3 runs (64 to 76 atoms): 14 to 137 s each on 16 vCPUs (AMD EPYC).", "r²SCAN+rVV10 single point on a slab in our DFT code, with a search for lower electronic states, 2 runs (64 to 76 atoms): 59 to 79 s each on 16 vCPUs (AMD EPYC).", "optB88-vdW single point on a slab in our DFT code, with a search for lower electronic states, 2 runs (64 to 76 atoms): 23 to 29 s each on 16 vCPUs (AMD EPYC).", "RPBE single point on a slab in our DFT code, with a search for lower electronic states, 2 runs (64 to 76 atoms): 12 to 25 s each on 16 vCPUs (AMD EPYC).", "searches for saddles and their ends with a learned potential, and not DFT (76 atoms): 21 s on one shared H100.", "rev-vdW-DF2 force constants of an adsorbate by finite differences in our DFT code, 2 runs (76 atoms): 300 to 373 s each on 16 vCPUs (AMD EPYC)."]}